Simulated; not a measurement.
{"formula": "Ge2SbO6", "space_group": "C2/c", "property": "band gap", "method": {"name": "HSE06, without phonons or spin–orbit coupling, but for the values that name the coupling", "program": "dft", "known_error": "In our tests HSE06 closed several narrow gaps, of up to 0.3 eV, and an optical one of 0.75 eV. A zero can also be false where the real crystal has a lower symmetry."}, "notes": ["The calculation keeps the crystal's symmetry, so it could miss a gap that needs orbitals or charges to order, or atoms to pair."], "caution": "The crystal's structure or ground state is in some doubt; see the notes after the results.", "values": {"band_gap_eV": 0.0, "band_gap_with_spin_orbit_eV": 0.0}, "structure": {"cell": {"a": 10.108, "b": 9.346, "c": 5.695, "beta": 110.37}, "sites": [["Ge", "8f", 0.1947, 0.082, 0.2391], ["Sb", "4e", 0, 0.3871, 0.25], ["O", "8f", 0.1163, 0.4355, 0.6342], ["O", "8f", 0.1296, 0.0203, 0.4677], ["O", "8f", 0.1444, 0.2602, 0.1864]], "relaxed_in": "r²SCAN", "starting_structure": "a calculated one from the Materials Project"}, "ground_state": {"method": "r²SCAN", "program": "dft", "energy_above_hull_meV_per_atom": 177, "band_gap_eV": 0.0, "band_gap_with_spin_orbit_eV": 0.0, "magnetic_order": "none"}, "notes_on_the_results": {"notes": ["The valence and conduction bands overlap, by at least 0.67 eV.", "When HSE06 is made self-consistent with spin–orbit coupling, any gap is still under 0.05 eV.", "The remaining notes are on the crystal's structure and ground state.", "By the formula's charges, its Sb has a partly filled s shell, so in the real crystal those ions may split into two valences and open a gap. In our tests BaBiO₃, SrBiO₃ and BiO₂ were metals with one Bi site, but had gaps in lower forms with two."]}, "run_times": {"this_property": ["HSE06 single point with band energies (18 atoms, 75 k-points, bands at 8 k-points): 28 s on 16 vCPUs (AMD EPYC).", "HSE06+SOC single point with band energies (18 atoms, 75 k-points, bands at 2 k-points): 3.1 min on 32 vCPUs (AMD EPYC).", "Together these used 1.8 vCPU-hours."]}}